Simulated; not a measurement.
{"property": "adsorption energy", "adsorbate": "Co(MeCp)2", "adsorbate_name": "bis(methylcyclopentadienyl)cobalt", "adsorbate_formula": "C12H14Co", "surface": "α-cristobalite SiO₂(101) with 4.9 single silanols per nm²", "series": ["Adsorption of compounds of Co on α-cristobalite SiO₂(101) with 4.9 single silanols per nm², changing the ligands", "Adsorption of Co(MeCp)2 on the metals, nitrides and oxides that meet in selective deposition, changing the surface"], "definition": "The energy of the slab with one adsorbate, less those of the relaxed clean slab and the free adsorbate, so that a negative one means binding. It has no zero-point, thermal or spin–orbit term.", "method": "Plane-wave PAW DFT, with a dipole correction and Gaussian smearing of 0.01 eV, extrapolated to none. r²SCAN+rVV10 relaxed the slabs at a cutoff of 570 eV with the Γ point. rev-vdW-DF2, RPBE-D3, HSE06-D3 and ωB97M-V are self-consistent single points on those structures, at 510 eV (570 for ωB97M-V). D3 is the dftd3 library's, with zero damping for RPBE and Becke–Johnson damping for HSE06. The free adsorbate is in a box, at Γ, relaxed from a conformer that the learned potential OrbMol chose. The DFT code's cutoffs are the middle of a smooth edge, and its single points have its search for lower electronic states. Its runs with the adsorbate are spin-polarised, with the total moment held.", "slab": "The slab was cut from the bulk crystal, with two sheets of tetrahedra. Its lowest layers are held at the bulk's places, and their cut bonds are capped with H. Its top was annealed with the learned potential PET-MAD-S 1.6, and r²SCAN+rVV10 then chose among several forms. Its cell has 64 O, 32 Si and 16 H, and one adsorbate on one side, which is 0.61 per nm².", "search": "The learned potential PET-MAD with D3 and another learned potential proposed poses from 240 starts and 48 further moves. DFT took a few steps in 14 trials, and went on to relax 4. The search was for the whole molecule, and didn't look for its reactions, whose products may lie much lower. A further search with PET-MAD, from 80 more starts, let the molecule's ligands slip on its metal, and DFT's trials include its best whole poses. Starts were put in contact, so a barrier may lie between the gas and a structure here.", "known_errors": "Against 14 measured energies of small molecules on hydroxylated silica, r²SCAN+rVV10 failed our check. It missed them by 0.51 eV on average (95% of their mean), mostly binding too strongly, and changes between like cases by 0.30 eV (326%). The other methods' errors in the energies were 83% in rev-vdW-DF2, 78% in RPBE-D3, 101% in HSE06-D3 and 93% in ωB97M-V. All but one of those cases set a powder against the best site of a small patch of glass, which has deep hollows and strained Si. They leave out additions across a Si–O bond, by a rule made after the first results. On quartz, the one crystal, r²SCAN+rVV10's error was 5%. None of those adsorbates had Co. In 76 adsorptions of molecules on silicon and, less often, its oxide and nitride, mostly weak ones, the mean differences from our values corrected to CCSD(T) were 8% (0.05 eV) for r²SCAN+rVV10, 10% for rev-vdW-DF2, 12% for ωB97M-V, 15% for RPBE-D3 and 17% for HSE06-D3. In 70 random cases, two searches that were at least as thorough as this one differed by over 0.05 eV in five (by up to 1.2 eV, or about 50%), and in a sixth only one of them found a minimum with the molecule whole. So a lower structure is missed in a few per cent or more. In 25 cases, 1.3 to 2 times the area moved the energy by 0.02 eV on average (1%), and 0.19 at most. In 27 cases on nine crystalline faces, a slab half as thick again moved it by 0.01 eV on average (1%) and 0.08 at most, but on rutile TiO₂(110) the thickness moved it by up to 0.3 eV (12%).", "adsorption_energy_eV": {"r²SCAN+rVV10": -0.79, "rev-vdW-DF2": -0.66, "RPBE-D3": -0.7, "HSE06-D3": -0.84, "ωB97M-V": -0.83}, "agreement": "The 5 functionals agree on the sign. They span 0.18 eV, or 23% of r²SCAN+rVV10's value.", "log10_of_the_desorption_rate_per_s": {"about": "Only an estimate, which takes the binding energy for the barrier. Its prefactor of 1e16 per second is assumed, and could be off by two or three powers of ten. Each 0.1 eV of error in the energy is about another, and r²SCAN+rVV10 mostly binds too strongly, so the true rate is probably higher, and may lie outside the range. A reaction may come first.", "150 °C": {"r²SCAN+rVV10": 7, "range_over_the_functionals": [6, 8]}, "300 °C": {"r²SCAN+rVV10": 9, "range_over_the_functionals": [9, 10]}}, "in_r²SCAN+rVV10": {"geometry": {"about": "A bond here is a distance within 0.4 Å of the sum of two covalent radii, or 0.3 Å with H.", "binding": "No atom of it is within bonding distance of the surface, and it has no ordinary hydrogen bond.", "pair_that_comes_nearest_to_a_bond_ang": {"adsorbate C to surface H": 2.38}, "height_of_its_lowest_C_over_the_outermost_O_ang": 0.87, "its_most_changed_bonds_free_and_adsorbed_ang": {"Co–C": [[2.119, 2.14], [2.119, 2.138], [2.072, 2.088], [2.117, 2.101]]}, "largest_move_in_the_slab_but_for_H_ang": {"O": 0.37}, "shortest_distance_to_its_periodic_images_ang": 6.55}, "parts_of_the_energy_eV": {"straining_the_slab": 0.17, "straining_the_adsorbate": 0.02, "joining_the_two_in_those_shapes": -0.98}, "rVV10's_term_within_the_whole_eV": -0.42, "bader_charges_e": {"net_on_the_adsorbate's_atoms": 0.04}, "dipole_of_the_free_adsorbate_debye": 0.58, "shift_of_the_vacuum_level_on_adsorption_eV": -0.42, "moments_muB": {"free_adsorbate": 1.0, "clean_slab": 0.0, "slab_with_the_adsorbate": 1.0, "of_which_on_the_adsorbate_by_hirshfeld": 1.01}, "structure": {"about": "In Å, from the slab's nearest atom, with z along the outward normal.", "cell_ang": [[12.857, 0.0, 0.0], [-2.052, 12.692, 0.0], [0.0, 0.0, 29.0]], "adsorbate": ["Co 2.06 0.44 2.13", "C 1.78 -0.46 4.02", "C 1.74 -1.43 2.97", "C 2.60 -2.64 2.85", "C 0.61 -1.13 2.14", "C 0.05 0.09 2.59", "C 0.78 0.50 3.76", "H 2.52 -0.43 4.81", "H 2.72 -2.94 1.81", "H 2.15 -3.47 3.39", "H 3.59 -2.46 3.28", "H 0.27 -1.72 1.30", "H -0.79 0.61 2.16", "H 0.59 1.40 4.34", "C 3.92 1.49 2.16", "C 3.90 0.44 1.18", "C 4.89 -0.67 1.09", "C 2.88 0.75 0.22", "C 2.19 1.91 0.69", "C 2.84 2.35 1.89", "H 4.59 1.53 3.01", "H 5.71 -0.41 0.41", "H 4.44 -1.59 0.70", "H 5.33 -0.89 2.07", "H 2.64 0.18 -0.66", "H 1.35 2.38 0.22", "H 2.55 3.21 2.48"], "nearest_atoms_of_the_slab": ["H 0.00 0.00 0.00", "H 4.38 2.52 -0.31", "O 0.74 1.70 -2.06", "O 2.86 -3.31 -0.70", "H 0.47 -3.46 -0.68", "O 1.86 -1.69 -2.46", "O 4.44 -1.58 -2.04", "H 3.12 -4.24 -0.64", "O -0.76 0.09 -0.59", "O 3.24 1.77 -2.91", "O -0.43 -3.56 -0.99", "O 5.57 0.79 -2.50", "Si 3.17 -2.58 -2.13", "O 4.84 2.94 -1.05", "O 8.62 -0.32 -1.01", "Si 1.78 2.44 -3.04", "O 1.95 3.99 -2.63", "Si 5.48 -0.75 -2.97", "Si -0.52 0.69 -2.08", "Si 4.74 2.18 -2.49", "O 6.95 -1.37 -2.77", "H 8.13 2.30 -0.54", "H 2.25 6.04 -0.74", "H -3.36 -0.30 -0.61"]}}, "orbital_levels_from_the_vacuum_eV": {"about": "A thin slab's edges differ from a thick crystal's, and may be those of either face. An empty level within 1.2 eV of the vacuum is left out.", "r²SCAN+rVV10": {"clean_slab_over_the_whole_zone": {"highest_filled": -8.31, "lowest_empty": -1.59}, "free_adsorbate": {"highest_filled": -2.92, "lowest_empty": -1.99}, "with_the_adsorbate_on_the_mesh": {"highest_filled": -3.31, "lowest_empty": -2.36, "shares_of_those_on_the_adsorbate": [0.98, 0.98]}}, "HSE06": {"clean_slab_over_the_whole_zone": {"highest_filled": -9.17, "lowest_empty": -1.4}, "free_adsorbate": {"highest_filled": -3.8, "lowest_empty": -1.35}, "with_the_adsorbate_on_the_mesh": {"highest_filled": -4.17, "lowest_empty": -1.71, "shares_of_those_on_the_adsorbate": [0.98, 0.98]}}}, "runs_below": "They are those on the slab with its adsorbate, and any that ran out of memory. The references' had like inputs, and are left out with their warnings. The first steps were stopped after six on purpose, which the DFT code can call a failure.", "run_times": ["relaxations with a learned potential, and not DFT (139 atoms): 55 s on one shared H100.", "search for poses with the learned potential PET-MAD-S 1.6.0 and D3, 2 runs (139 atoms): 1,529 to 2,855 s each on 16 vCPUs (AMD EPYC, Intel Xeon).", "r²SCAN+rVV10 first steps from several poses in the DFT code, 4 runs (139 atoms): 498 to 1,118 s each on 8 vCPUs (AMD EPYC, Intel Xeon).", "r²SCAN+rVV10 relaxation, 6 runs (139 atoms): 123 to 2,861 s each on 8 vCPUs (AMD EPYC, Intel Xeon).", "r²SCAN+rVV10 single point, 2 runs (139 atoms): 271 to 542 s each on 8 vCPUs (AMD EPYC).", "rev-vdW-DF2 and RPBE single points (139 atoms): 157 s on 8 vCPUs (AMD EPYC).", "HSE06 single point (139 atoms): 23 s on one H200.", "ωB97M-V single point (139 atoms): 64 s on one H200."]}